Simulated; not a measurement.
{"material": "amorphous Hf₀.₉Nb₀.₁O₂.₀₅ on GaN", "family": "amorphous insulators on GaN and silicon carbide", "design": {"channel": "GaN", "host": "Hf", "guest": "Nb", "share": 0.1, "nitrogen": 0}, "what": "one periodic stack of amorphous Hf₀.₉Nb₀.₁O₂.₀₅ and GaN(0001), with two interfaces", "formula": "Ga120Hf32Nb4H18N120O83", "method": "Quenched from the melt with the learned potential PET-MAD, and partly relaxed in r²SCAN with the channel's inner planes held. The barriers use this stack's line-up, HSE06 edges for the channel, and dielectric-dependent PBE0 edges for the vibrating glass. The channel is two mirrored halves, whose backs are capped with hydrogen and face each other across a gap.", "check_against_measurements": {"summary": "Barriers for holes were compared with 18 photoemission values from three groups, mostly of simple oxides on GaN. A change of insulator within one group's values was 0.63 eV off, against 1.03 eV for predicting no change, but among the metal oxides alone it was hardly better than predicting no change. Barriers for electrons failed the same check (1.6 eV off, no better than no change), and oxynitrides, the interface's own dipole and the other properties are unchecked.", "properties": {"barrier for holes": {"bar": "missed, with an error in a change of 0.63 eV, where 0.5 was allowed and predicting no change gives 1.03", "least_change_taken_as_resolved": "0.65 eV"}}, "failed": {"barrier for electrons": "an error in a change of 1.63 eV, against a bar of 0.50 and 1.60 for predicting no change"}}, "known_limit": "Against 12 measured cases on GaN and SiC, ten of this method's conduction edges were within about 0.8 eV, as often high as low. MgO's was about 3 eV too low, and that of an oxide of Al and Ti 1.5 eV too high. So a change in the barrier for electrons between insulators was no better than predicting none.", "caveats": ["By our own rule, a cell is partly crystallised if its cations' strongest Bragg peak is over half a perfect crystal's. Glassy ones have 0.15 to 0.4 of it, and some lie between.", "The hybrid's gaps of these glasses can miss those of real films by about 2 eV either way. Silica's is 9.9 eV against a measured 8.9 (Afanas'ev and Stesmans, 2000), and MgO's barriers on GaN are 2.3 eV for holes and 0.1 for electrons, against a measured 1.2 and 2.8 (Supardan and colleagues, 2019)."], "against_photoemission": "This very pair wasn't compared. In the check's HfO₂ on GaN, the barrier for holes is 0.31 eV above the median of 2 series of measurements (whose values span 1.3 eV). This design may miss by another amount.", "quench_ps": 13.8, "partly_crystallised": false, "strongest_bragg_peak_of_the_cations": 0.423, "barriers_ev": {"electrons": 1.585, "holes": 1.144}, "r2scan_gap_at_one_k_point_ev": 2.4, "largest_force_left_ev_angstrom": 0.081, "structure_from_learned_potential": {"lattice_angstrom": [[9.567, 5.524, 0.0], [-9.567, 5.524, 0.0], [0.0, 0.0, 45.702]], "sites_fractional": [["Ga", 0.007, 0.5047, 0.6149], ["Ga", 0.1749, 0.8334, 0.6161], ["Ga", 0.0024, 0.0013, 0.613], ["Ga", 0.1731, 0.3361, 0.6129], ["Ga", 0.3393, 0.6677, 0.6123], ["Ga", 0.3333, 0.1622, 0.6157], ["Ga", 0.5063, 0.501, 0.6127], ["Ga", 0.6719, 0.8317, 0.6137], ["Ga", 0.5065, 0.0017, 0.6116], ["Ga", 0.6735, 0.3352, 0.6123], ["Ga", 0.8402, 0.6691, 0.6143], ["Ga", 0.8389, 0.168, 0.6131], ["N", 0.1713, 0.6677, 0.5998], ["N", 0.3356, 0.9996, 0.6001], ["N", 0.1707, 0.1676, 0.6002], ["N", 0.3392, 0.5007, 0.5994], ["N", 0.5065, 0.8326, 0.5992], ["N", 0.5004, 0.3273, 0.6006], ["N", 0.6744, 0.6669, 0.5989], ["N", 0.8362, 0.0013, 0.5993], ["N", 0.6737, 0.1692, 0.5992], ["N", 0.8414, 0.5047, 0.5996], ["N", 0.0078, 0.8357, 0.6012], ["N", 0.0059, 0.3379, 0.6], ["Ga", 0.1667, 0.6669, 0.5573], ["Ga", 0.3327, 0.9998, 0.5574], ["Ga", 0.1676, 0.1668, 0.5572], ["Ga", 0.3341, 0.5001, 0.5568], ["Ga", 0.5011, 0.8329, 0.5568], ["Ga", 0.4993, 0.3317, 0.5574], ["Ga", 0.6681, 0.6669, 0.5569], ["Ga", 0.8333, 0.0, 0.5569], ["Ga", 0.6678, 0.1671, 0.5566], ["Ga", 0.835, 0.5014, 0.5571], ["Ga", 0.0012, 0.8332, 0.5577], ["Ga", 0.0007, 0.3345, 0.5572], ["N", 0.0, 0.5, 0.5431], ["N", 0.1667, 0.8333, 0.5431], ["N", 0.0, 0.0, 0.5431], ["N", 0.1667, 0.3333, 0.5431], ["N", 0.3333, 0.6667, 0.5431], ["N", 0.3333, 0.1667, 0.5431], ["N", 0.5, 0.5, 0.5431], ["N", 0.6667, 0.8333, 0.5431], ["N", 0.5, 0.0, 0.5431], ["N", 0.6667, 0.3333, 0.5431], ["N", 0.8333, 0.6667, 0.5431], ["N", 0.8333, 0.1667, 0.5431], ["Ga", 0.0, 0.5, 0.5003], ["Ga", 0.1667, 0.8333, 0.5003], ["Ga", 0.0, 0.0, 0.5003], ["Ga", 0.1667, 0.3333, 0.5003], ["Ga", 0.3333, 0.6667, 0.5003], ["Ga", 0.3333, 0.1667, 0.5003], ["Ga", 0.5, 0.5, 0.5003], ["Ga", 0.6667, 0.8333, 0.5003], ["Ga", 0.5, 0.0, 0.5003], ["Ga", 0.6667, 0.3333, 0.5003], ["Ga", 0.8333, 0.6667, 0.5003], ["Ga", 0.8333, 0.1667, 0.5003], ["N", 0.1667, 0.6667, 0.4863], ["N", 0.3333, 1.0, 0.4863], ["N", 0.1667, 0.1667, 0.4863], ["N", 0.3333, 0.5, 0.4863], ["N", 0.5, 0.8333, 0.4863], ["N", 0.5, 0.3333, 0.4863], ["N", 0.6667, 0.6667, 0.4863], ["N", 0.8333, 1.0, 0.4863], ["N", 0.6667, 0.1667, 0.4863], ["N", 0.8333, 0.5, 0.4863], ["N", 0.0, 0.8333, 0.4863], ["N", 1.0, 0.3333, 0.4863], ["Ga", 0.1667, 0.6667, 0.4434], ["Ga", 0.3333, 1.0, 0.4434], ["Ga", 0.1667, 0.1667, 0.4434], ["Ga", 0.3333, 0.5, 0.4434], ["Ga", 0.5, 0.8333, 0.4434], ["Ga", 0.5, 0.3333, 0.4434], ["Ga", 0.6667, 0.6667, 0.4434], ["Ga", 0.8333, 1.0, 0.4434], ["Ga", 0.6667, 0.1667, 0.4434], ["Ga", 0.8333, 0.5, 0.4434], ["Ga", 0.0, 0.8333, 0.4434], ["Ga", 1.0, 0.3333, 0.4434], ["N", 0.0, 0.5, 0.4294], ["N", 0.1667, 0.8333, 0.4294], ["N", 0.0, 0.0, 0.4294], ["N", 0.1667, 0.3333, 0.4294], ["N", 0.3333, 0.6667, 0.4294], ["N", 0.3333, 0.1667, 0.4294], ["N", 0.5, 0.5, 0.4294], ["N", 0.6667, 0.8333, 0.4294], ["N", 0.5, 0.0, 0.4294], ["N", 0.6667, 0.3333, 0.4294], ["N", 0.8333, 0.6667, 0.4294], ["N", 0.8333, 0.1667, 0.4294], ["Ga", 0.0, 0.5, 0.3866], ["Ga", 0.1667, 0.8333, 0.3866], ["Ga", 0.0, 0.0, 0.3866], ["Ga", 0.1667, 0.3333, 0.3866], ["Ga", 0.3333, 0.6667, 0.3866], ["Ga", 0.3333, 0.1667, 0.3866], ["Ga", 0.5, 0.5, 0.3866], ["Ga", 0.6667, 0.8333, 0.3866], ["Ga", 0.5, 0.0, 0.3866], ["Ga", 0.6667, 0.3333, 0.3866], ["Ga", 0.8333, 0.6667, 0.3866], ["Ga", 0.8333, 0.1667, 0.3866], ["N", 0.1667, 0.6667, 0.3726], ["N", 0.3333, 1.0, 0.3726], ["N", 0.1667, 0.1667, 0.3726], ["N", 0.3333, 0.5, 0.3726], ["N", 0.5, 0.8333, 0.3726], ["N", 0.5, 0.3333, 0.3726], ["N", 0.6667, 0.6667, 0.3726], ["N", 0.8333, 1.0, 0.3726], ["N", 0.6667, 0.1667, 0.3726], ["N", 0.8333, 0.5, 0.3726], ["N", 0.0, 0.8333, 0.3726], ["N", 1.0, 0.3333, 0.3726], ["H", 0.3333, 1.0, 0.3503], ["H", 0.1667, 0.1667, 0.3503], ["H", 0.3333, 0.5, 0.3503], ["H", 0.5, 0.8333, 0.3503], ["H", 0.6667, 0.6667, 0.3503], ["H", 0.6667, 0.1667, 0.3503], ["H", 0.8333, 0.5, 0.3503], ["H", 0.0, 0.8333, 0.3503], ["H", 1.0, 0.3333, 0.3503], ["Ga", 0.9953, 0.4919, 0.0005], ["Ga", 0.1662, 0.8269, 0.002], ["Ga", 0.9931, 0.9932, 0.0018], ["Ga", 0.1607, 0.3266, 0.9993], ["Ga", 0.3284, 0.6597, 0.9985], ["Ga", 0.3279, 0.1597, 0.0017], ["Ga", 0.4956, 0.4937, 0.9992], ["Ga", 0.6565, 0.8226, 0.0003], ["Ga", 0.496, 0.9941, 0.9992], ["Ga", 0.6626, 0.3286, 0.9998], ["Ga", 0.8292, 0.6595, 0.0014], ["Ga", 0.8287, 0.16, 0.9981], ["N", 0.1642, 0.6596, 0.0143], ["N", 0.3315, 0.9962, 0.015], ["N", 0.1599, 0.1607, 0.0145], ["N", 0.3293, 0.4944, 0.0132], ["N", 0.4933, 0.8254, 0.014], ["N", 0.4952, 0.3281, 0.014], ["N", 0.6609, 0.6594, 0.0142], ["N", 0.825, 0.9908, 0.0139], ["N", 0.6634, 0.162, 0.0128], ["N", 0.8301, 0.4935, 0.0146], ["N", 0.9971, 0.8274, 0.0142], ["N", 0.9944, 0.3231, 0.0141], ["Ga", 0.1669, 0.6654, 0.0568], ["Ga", 0.3339, 0.9999, 0.0572], ["Ga", 0.1659, 0.1667, 0.057], ["Ga", 0.333, 0.4996, 0.0562], ["Ga", 0.4989, 0.8321, 0.0565], ["Ga", 0.4998, 0.3333, 0.0567], ["Ga", 0.6655, 0.6658, 0.0568], ["Ga", 0.8319, 0.9992, 0.0566], ["Ga", 0.6666, 0.1661, 0.056], ["Ga", 0.8332, 0.4989, 0.0569], ["Ga", 0.9998, 0.8326, 0.0571], ["Ga", 0.9993, 0.3314, 0.0565], ["N", 0.0, 0.5, 0.0708], ["N", 0.1667, 0.8333, 0.0708], ["N", 0.0, 0.0, 0.0708], ["N", 0.1667, 0.3333, 0.0708], ["N", 0.3333, 0.6667, 0.0708], ["N", 0.3333, 0.1667, 0.0708], ["N", 0.5, 0.5, 0.0708], ["N", 0.6667, 0.8333, 0.0708], ["N", 0.5, 0.0, 0.0708], ["N", 0.6667, 0.3333, 0.0708], ["N", 0.8333, 0.6667, 0.0708], ["N", 0.8333, 0.1667, 0.0708], ["Ga", 0.0, 0.5, 0.1137], ["Ga", 0.1667, 0.8333, 0.1137], ["Ga", 0.0, 0.0, 0.1137], ["Ga", 0.1667, 0.3333, 0.1137], ["Ga", 0.3333, 0.6667, 0.1137], ["Ga", 0.3333, 0.1667, 0.1137], ["Ga", 0.5, 0.5, 0.1137], ["Ga", 0.6667, 0.8333, 0.1137], ["Ga", 0.5, 0.0, 0.1137], ["Ga", 0.6667, 0.3333, 0.1137], ["Ga", 0.8333, 0.6667, 0.1137], ["Ga", 0.8333, 0.1667, 0.1137], ["N", 0.1667, 0.6667, 0.1277], ["N", 0.3333, 1.0, 0.1277], ["N", 0.1667, 0.1667, 0.1277], ["N", 0.3333, 0.5, 0.1277], ["N", 0.5, 0.8333, 0.1277], ["N", 0.5, 0.3333, 0.1277], ["N", 0.6667, 0.6667, 0.1277], ["N", 0.8333, 1.0, 0.1277], ["N", 0.6667, 0.1667, 0.1277], ["N", 0.8333, 0.5, 0.1277], ["N", 0.0, 0.8333, 0.1277], ["N", 1.0, 0.3333, 0.1277], ["Ga", 0.1667, 0.6667, 0.1705], ["Ga", 0.3333, 1.0, 0.1705], ["Ga", 0.1667, 0.1667, 0.1705], ["Ga", 0.3333, 0.5, 0.1705], ["Ga", 0.5, 0.8333, 0.1705], ["Ga", 0.5, 0.3333, 0.1705], ["Ga", 0.6667, 0.6667, 0.1705], ["Ga", 0.8333, 1.0, 0.1705], ["Ga", 0.6667, 0.1667, 0.1705], ["Ga", 0.8333, 0.5, 0.1705], ["Ga", 0.0, 0.8333, 0.1705], ["Ga", 1.0, 0.3333, 0.1705], ["N", 0.0, 0.5, 0.1845], ["N", 0.1667, 0.8333, 0.1845], ["N", 0.0, 0.0, 0.1845], ["N", 0.1667, 0.3333, 0.1845], ["N", 0.3333, 0.6667, 0.1845], ["N", 0.3333, 0.1667, 0.1845], ["N", 0.5, 0.5, 0.1845], ["N", 0.6667, 0.8333, 0.1845], ["N", 0.5, 0.0, 0.1845], ["N", 0.6667, 0.3333, 0.1845], ["N", 0.8333, 0.6667, 0.1845], ["N", 0.8333, 0.1667, 0.1845], ["Ga", 0.0, 0.5, 0.2273], ["Ga", 0.1667, 0.8333, 0.2273], ["Ga", 0.0, 0.0, 0.2273], ["Ga", 0.1667, 0.3333, 0.2273], ["Ga", 0.3333, 0.6667, 0.2273], ["Ga", 0.3333, 0.1667, 0.2273], ["Ga", 0.5, 0.5, 0.2273], ["Ga", 0.6667, 0.8333, 0.2273], ["Ga", 0.5, 0.0, 0.2273], ["Ga", 0.6667, 0.3333, 0.2273], ["Ga", 0.8333, 0.6667, 0.2273], ["Ga", 0.8333, 0.1667, 0.2273], ["N", 0.1667, 0.6667, 0.2413], ["N", 0.3333, 1.0, 0.2413], ["N", 0.1667, 0.1667, 0.2413], ["N", 0.3333, 0.5, 0.2413], ["N", 0.5, 0.8333, 0.2413], ["N", 0.5, 0.3333, 0.2413], ["N", 0.6667, 0.6667, 0.2413], ["N", 0.8333, 1.0, 0.2413], ["N", 0.6667, 0.1667, 0.2413], ["N", 0.8333, 0.5, 0.2413], ["N", 0.0, 0.8333, 0.2413], ["N", 1.0, 0.3333, 0.2413], ["H", 0.3333, 1.0, 0.2636], ["H", 0.1667, 0.1667, 0.2636], ["H", 0.3333, 0.5, 0.2636], ["H", 0.5, 0.8333, 0.2636], ["H", 0.6667, 0.6667, 0.2636], ["H", 0.6667, 0.1667, 0.2636], ["H", 0.8333, 0.5, 0.2636], ["H", 0.0, 0.8333, 0.2636], ["H", 1.0, 0.3333, 0.2636], ["O", 0.3146, 0.4712, 0.9128], ["O", 0.1454, 0.0212, 0.8314], ["O", 0.1254, 0.0011, 0.7626], ["Hf", 0.7, 0.7623, 0.7902], ["Hf", 0.5912, 0.0809, 0.8363], ["Hf", 0.1427, 0.9689, 0.9389], ["O", 0.3744, 0.725, 0.7476], ["O", 0.0604, 0.7386, 0.8081], ["Hf", 0.2413, 0.0279, 0.8739], ["O", 0.0194, 0.5161, 0.657], ["O", 0.2355, 0.637, 0.834], ["O", 0.0886, 0.5399, 0.775], ["Hf", 0.4446, 0.5876, 0.7442], ["Hf", 0.7374, 0.7667, 0.8746], ["O", 0.64, 0.3576, 0.7509], ["O", 0.2881, 0.4153, 0.7541], ["O", 0.5088, 0.9944, 0.6507], ["Hf", 0.1811, 0.7026, 0.7514], ["O", 0.5844, 0.2118, 0.8098], ["O", 0.0076, 0.3371, 0.9031], ["O", 0.2976, 0.9683, 0.9113], ["O", 0.6024, 0.4611, 0.8346], ["O", 0.5061, 0.3743, 0.9087], ["O", 0.4907, 0.487, 0.9578], ["Hf", 0.9386, 0.3069, 0.8634], ["O", 0.8045, 0.501, 0.7894], ["O", 0.1445, 0.8135, 0.864], ["Hf", 0.3199, 0.3079, 0.9338], ["Hf", 0.0194, 0.1748, 0.6786], ["Hf", 0.2103, 0.2376, 0.8262], ["O", 0.535, 0.5035, 0.6514], ["O", 0.989, 0.0083, 0.6536], ["O", 0.7198, 0.3652, 0.6517], ["O", 0.0108, 0.8161, 0.9113], ["O", 0.1769, 0.3342, 0.9586], ["O", 0.8227, 0.1256, 0.9587], ["Hf", 0.4273, 0.6557, 0.8353], ["Hf", 0.0286, 0.9012, 0.7959], ["Hf", 0.0308, 0.683, 0.6857], ["O", 0.3476, 0.1557, 0.7326], ["O", 0.3627, 0.9848, 0.703], ["O", 0.9783, 0.9733, 0.96], ["Hf", 0.3397, 0.8337, 0.9333], ["O", 0.042, 0.2194, 0.8458], ["Hf", 0.8378, 0.8363, 0.6796], ["O", 0.71, 0.1823, 0.7059], ["O", 0.8599, 0.7487, 0.7726], ["O", 0.5364, 0.31, 0.6949], ["O", 0.6533, 0.3485, 0.9598], ["O", 0.8424, 0.4942, 0.7023], ["O", 0.3624, 0.2692, 0.7913], ["O", 0.8038, 0.6351, 0.9618], ["O", 0.739, 0.1679, 0.865], ["Nb", 0.2368, 0.0523, 0.6936], ["O", 0.7328, 0.6569, 0.7088], ["O", 0.1797, 0.8355, 0.9618], ["O", 0.8617, 0.1482, 0.756], ["Hf", 0.4898, 0.6502, 0.9264], ["O", 0.4764, 0.6753, 0.7924], ["O", 0.3843, 0.5426, 0.7031], ["O", 0.336, 0.6659, 0.6531], ["O", 0.1756, 0.3395, 0.654], ["O", 0.6542, 0.8512, 0.7567], ["Nb", 0.9911, 0.6647, 0.8885], ["O", 0.0272, 0.3466, 0.6988], ["Hf", 0.5786, 0.3725, 0.7949], ["Nb", 0.6922, 0.4977, 0.9355], ["Hf", 0.8486, 0.3353, 0.6793], ["Hf", 0.2272, 0.212, 0.7548], ["O", 0.392, 0.0138, 0.8517], ["O", 0.3371, 0.2299, 0.8592], ["O", 0.9073, 0.308, 0.8128], ["O", 0.2955, 0.1499, 0.9617], ["O", 0.5125, 0.6292, 0.8748], ["Hf", 0.7032, 0.0082, 0.7247], ["Nb", 0.8915, 0.1441, 0.7942], ["O", 0.8675, 0.1922, 0.6536], ["O", 0.6066, 0.5661, 0.7661], ["O", 0.006, 0.4736, 0.9619], ["O", 0.6891, 0.0286, 0.8037], ["Hf", 0.397, 0.8504, 0.6773], ["O", 0.8637, 0.6769, 0.6568], ["O", 0.8633, 0.6999, 0.8639], ["O", 0.1931, 0.1306, 0.9087], ["O", 0.8283, 0.5136, 0.9086], ["O", 0.2992, 0.8566, 0.7825], ["O", 0.4741, 0.9633, 0.9605], ["O", 0.553, 0.8672, 0.701], ["O", 0.1892, 0.8135, 0.6565], ["Hf", 0.2206, 0.5076, 0.6814], ["O", 0.8782, 0.9546, 0.802], ["O", 0.9628, 0.5034, 0.8553], ["O", 0.1956, 0.6656, 0.7038], ["O", 0.0924, 0.2025, 0.7889], ["O", 0.6748, 0.6587, 0.914], ["Hf", 0.1279, 0.4717, 0.9324], ["O", 0.5599, 0.0367, 0.7507], ["Hf", 0.4785, 0.428, 0.8672], ["Hf", 0.7949, 0.5769, 0.7452], ["Hf", 0.256, 0.8217, 0.8283], ["O", 0.4713, 0.8017, 0.9093], ["O", 0.4649, 0.8644, 0.8255], ["Hf", 0.6603, 0.4863, 0.6771], ["O", 0.8639, 0.0068, 0.703], ["O", 0.3257, 0.6512, 0.9565], ["O", 0.0073, 0.6902, 0.7337], ["O", 0.8107, 0.9439, 0.8966], ["O", 0.7009, 0.8187, 0.6525], ["O", 0.3388, 0.4452, 0.8377], ["O", 0.6598, 0.7659, 0.8335], ["Hf", 0.9692, 0.5215, 0.8095], ["Hf", 0.8111, 0.9663, 0.9396], ["O", 0.1589, 0.1701, 0.708], ["Hf", 0.5412, 0.1889, 0.726], ["Hf", 0.4948, 0.8777, 0.7786], ["O", 0.2905, 0.1229, 0.6566], ["O", 0.6455, 0.8076, 0.9588], ["O", 0.0571, 0.8842, 0.6946], ["O", 0.1396, 0.6476, 0.9109]]}, "structure_after_r2scan": {"lattice_angstrom": [[9.567, 5.524, 0.0], [-9.567, 5.524, 0.0], [0.0, 0.0, 45.702]], "sites_fractional": [["Ga", 0.0064, 0.5076, 0.615], ["Ga", 0.1739, 0.836, 0.616], ["Ga", 0.0021, 0.0047, 0.6133], ["Ga", 0.1724, 0.3392, 0.6132], ["Ga", 0.3386, 0.6711, 0.6127], ["Ga", 0.3327, 0.165, 0.6158], ["Ga", 0.5058, 0.5038, 0.6128], ["Ga", 0.6713, 0.8346, 0.6136], ["Ga", 0.5054, 0.0043, 0.6119], ["Ga", 0.6728, 0.3384, 0.6126], ["Ga", 0.8398, 0.6723, 0.6145], ["Ga", 0.8381, 0.1711, 0.6134], ["N", 0.1709, 0.6705, 0.5998], ["N", 0.335, 0.0025, 0.6002], ["N", 0.1705, 0.1709, 0.6004], ["N", 0.3386, 0.504, 0.5996], ["N", 0.5057, 0.8355, 0.5994], ["N", 0.5001, 0.3304, 0.6007], ["N", 0.6743, 0.6699, 0.5991], ["N", 0.8359, 0.0045, 0.5994], ["N", 0.6729, 0.1721, 0.5994], ["N", 0.841, 0.5076, 0.5997], ["N", 0.0072, 0.8389, 0.6012], ["N", 0.0053, 0.3404, 0.6001], ["Ga", 0.1667, 0.6671, 0.5573], ["Ga", 0.3326, 0.0001, 0.5575], ["Ga", 0.1675, 0.1673, 0.5574], ["Ga", 0.334, 0.5006, 0.557], ["Ga", 0.501, 0.8333, 0.5569], ["Ga", 0.4993, 0.332, 0.5576], ["Ga", 0.6683, 0.6674, 0.557], ["Ga", 0.8333, 0.0005, 0.557], ["Ga", 0.6678, 0.1675, 0.5569], ["Ga", 0.8351, 0.5018, 0.5572], ["Ga", 0.0012, 0.8338, 0.5578], ["Ga", 0.0007, 0.3348, 0.5574], ["N", 0.0, 0.5, 0.5431], ["N", 0.1667, 0.8333, 0.5431], ["N", 0.0, 0.0, 0.5431], ["N", 0.1667, 0.3333, 0.5431], ["N", 0.3333, 0.6667, 0.5431], ["N", 0.3333, 0.1667, 0.5431], ["N", 0.5, 0.5, 0.5431], ["N", 0.6667, 0.8333, 0.5431], ["N", 0.5, 0.0, 0.5431], ["N", 0.6667, 0.3333, 0.5431], ["N", 0.8333, 0.6667, 0.5431], ["N", 0.8333, 0.1667, 0.5431], ["Ga", 0.0, 0.5, 0.5003], ["Ga", 0.1667, 0.8333, 0.5003], ["Ga", 0.0, 0.0, 0.5003], ["Ga", 0.1667, 0.3333, 0.5003], ["Ga", 0.3333, 0.6667, 0.5003], ["Ga", 0.3333, 0.1667, 0.5003], ["Ga", 0.5, 0.5, 0.5003], ["Ga", 0.6667, 0.8333, 0.5003], ["Ga", 0.5, 0.0, 0.5003], ["Ga", 0.6667, 0.3333, 0.5003], ["Ga", 0.8333, 0.6667, 0.5003], ["Ga", 0.8333, 0.1667, 0.5003], ["N", 0.1667, 0.6667, 0.4863], ["N", 0.3333, 1.0, 0.4863], ["N", 0.1667, 0.1667, 0.4863], ["N", 0.3333, 0.5, 0.4863], ["N", 0.5, 0.8333, 0.4863], ["N", 0.5, 0.3333, 0.4863], ["N", 0.6667, 0.6667, 0.4863], ["N", 0.8333, 1.0, 0.4863], ["N", 0.6667, 0.1667, 0.4863], ["N", 0.8333, 0.5, 0.4863], ["N", 0.0, 0.8333, 0.4863], ["N", 1.0, 0.3333, 0.4863], ["Ga", 0.1667, 0.6667, 0.4434], ["Ga", 0.3333, 1.0, 0.4434], ["Ga", 0.1667, 0.1667, 0.4434], ["Ga", 0.3333, 0.5, 0.4434], ["Ga", 0.5, 0.8333, 0.4434], ["Ga", 0.5, 0.3333, 0.4434], ["Ga", 0.6667, 0.6667, 0.4434], ["Ga", 0.8333, 1.0, 0.4434], ["Ga", 0.6667, 0.1667, 0.4434], ["Ga", 0.8333, 0.5, 0.4434], ["Ga", 0.0, 0.8333, 0.4434], ["Ga", 1.0, 0.3333, 0.4434], ["N", 0.0, 0.5, 0.4294], ["N", 0.1667, 0.8333, 0.4294], ["N", 0.0, 0.0, 0.4294], ["N", 0.1667, 0.3333, 0.4294], ["N", 0.3333, 0.6667, 0.4294], ["N", 0.3333, 0.1667, 0.4294], ["N", 0.5, 0.5, 0.4294], ["N", 0.6667, 0.8333, 0.4294], ["N", 0.5, 0.0, 0.4294], ["N", 0.6667, 0.3333, 0.4294], ["N", 0.8333, 0.6667, 0.4294], ["N", 0.8333, 0.1667, 0.4294], ["Ga", 0.0, 0.5, 0.3866], ["Ga", 0.1667, 0.8333, 0.3866], ["Ga", 0.0, 0.0, 0.3866], ["Ga", 0.1667, 0.3333, 0.3866], ["Ga", 0.3333, 0.6667, 0.3866], ["Ga", 0.3333, 0.1667, 0.3866], ["Ga", 0.5, 0.5, 0.3866], ["Ga", 0.6667, 0.8333, 0.3866], ["Ga", 0.5, 0.0, 0.3866], ["Ga", 0.6667, 0.3333, 0.3866], ["Ga", 0.8333, 0.6667, 0.3866], ["Ga", 0.8333, 0.1667, 0.3866], ["N", 0.1667, 0.6667, 0.3726], ["N", 0.3333, 1.0, 0.3726], ["N", 0.1667, 0.1667, 0.3726], ["N", 0.3333, 0.5, 0.3726], ["N", 0.5, 0.8333, 0.3726], ["N", 0.5, 0.3333, 0.3726], ["N", 0.6667, 0.6667, 0.3726], ["N", 0.8333, 1.0, 0.3726], ["N", 0.6667, 0.1667, 0.3726], ["N", 0.8333, 0.5, 0.3726], ["N", 0.0, 0.8333, 0.3726], ["N", 1.0, 0.3333, 0.3726], ["H", 0.3333, 1.0, 0.3503], ["H", 0.1667, 0.1667, 0.3503], ["H", 0.3333, 0.5, 0.3503], ["H", 0.5, 0.8333, 0.3503], ["H", 0.6667, 0.6667, 0.3503], ["H", 0.6667, 0.1667, 0.3503], ["H", 0.8333, 0.5, 0.3503], ["H", 0.0, 0.8333, 0.3503], ["H", 1.0, 0.3333, 0.3503], ["Ga", 0.9957, 0.495, 0.0004], ["Ga", 0.166, 0.8302, 0.002], ["Ga", 0.9932, 0.9962, 0.002], ["Ga", 0.161, 0.33, 0.9993], ["Ga", 0.3285, 0.663, 0.9985], ["Ga", 0.3284, 0.1632, 0.0019], ["Ga", 0.496, 0.4973, 0.9994], ["Ga", 0.657, 0.8258, 0.0003], ["Ga", 0.4959, 0.9973, 0.9993], ["Ga", 0.6629, 0.3317, 0.9995], ["Ga", 0.8287, 0.6621, 0.0012], ["Ga", 0.8289, 0.1638, 0.9983], ["N", 0.1645, 0.6629, 0.0142], ["N", 0.3314, 0.9992, 0.015], ["N", 0.1601, 0.1638, 0.0145], ["N", 0.3296, 0.4977, 0.0132], ["N", 0.4936, 0.8285, 0.0139], ["N", 0.4959, 0.3315, 0.0139], ["N", 0.6613, 0.6626, 0.0143], ["N", 0.8252, 0.994, 0.0139], ["N", 0.6635, 0.1653, 0.0129], ["N", 0.8301, 0.4963, 0.0143], ["N", 0.9967, 0.8299, 0.0141], ["N", 0.9949, 0.3267, 0.014], ["Ga", 0.1669, 0.6658, 0.0567], ["Ga", 0.3338, 0.0002, 0.0572], ["Ga", 0.1658, 0.167, 0.057], ["Ga", 0.3329, 0.5001, 0.0562], ["Ga", 0.4987, 0.8325, 0.0565], ["Ga", 0.5, 0.3337, 0.0567], ["Ga", 0.6656, 0.6662, 0.0568], ["Ga", 0.8318, 0.9995, 0.0566], ["Ga", 0.6665, 0.1666, 0.056], ["Ga", 0.8331, 0.4992, 0.0568], ["Ga", 0.9996, 0.8328, 0.057], ["Ga", 0.9993, 0.3319, 0.0564], ["N", 0.0, 0.5, 0.0708], ["N", 0.1667, 0.8333, 0.0708], ["N", 0.0, 0.0, 0.0708], ["N", 0.1667, 0.3333, 0.0708], ["N", 0.3333, 0.6667, 0.0708], ["N", 0.3333, 0.1667, 0.0708], ["N", 0.5, 0.5, 0.0708], ["N", 0.6667, 0.8333, 0.0708], ["N", 0.5, 0.0, 0.0708], ["N", 0.6667, 0.3333, 0.0708], ["N", 0.8333, 0.6667, 0.0708], ["N", 0.8333, 0.1667, 0.0708], ["Ga", 0.0, 0.5, 0.1137], ["Ga", 0.1667, 0.8333, 0.1137], ["Ga", 0.0, 0.0, 0.1137], ["Ga", 0.1667, 0.3333, 0.1137], ["Ga", 0.3333, 0.6667, 0.1137], ["Ga", 0.3333, 0.1667, 0.1137], ["Ga", 0.5, 0.5, 0.1137], ["Ga", 0.6667, 0.8333, 0.1137], ["Ga", 0.5, 0.0, 0.1137], ["Ga", 0.6667, 0.3333, 0.1137], ["Ga", 0.8333, 0.6667, 0.1137], ["Ga", 0.8333, 0.1667, 0.1137], ["N", 0.1667, 0.6667, 0.1277], ["N", 0.3333, 1.0, 0.1277], ["N", 0.1667, 0.1667, 0.1277], ["N", 0.3333, 0.5, 0.1277], ["N", 0.5, 0.8333, 0.1277], ["N", 0.5, 0.3333, 0.1277], ["N", 0.6667, 0.6667, 0.1277], ["N", 0.8333, 1.0, 0.1277], ["N", 0.6667, 0.1667, 0.1277], ["N", 0.8333, 0.5, 0.1277], ["N", 0.0, 0.8333, 0.1277], ["N", 1.0, 0.3333, 0.1277], ["Ga", 0.1667, 0.6667, 0.1705], ["Ga", 0.3333, 1.0, 0.1705], ["Ga", 0.1667, 0.1667, 0.1705], ["Ga", 0.3333, 0.5, 0.1705], ["Ga", 0.5, 0.8333, 0.1705], ["Ga", 0.5, 0.3333, 0.1705], ["Ga", 0.6667, 0.6667, 0.1705], ["Ga", 0.8333, 1.0, 0.1705], ["Ga", 0.6667, 0.1667, 0.1705], ["Ga", 0.8333, 0.5, 0.1705], ["Ga", 0.0, 0.8333, 0.1705], ["Ga", 1.0, 0.3333, 0.1705], ["N", 0.0, 0.5, 0.1845], ["N", 0.1667, 0.8333, 0.1845], ["N", 0.0, 0.0, 0.1845], ["N", 0.1667, 0.3333, 0.1845], ["N", 0.3333, 0.6667, 0.1845], ["N", 0.3333, 0.1667, 0.1845], ["N", 0.5, 0.5, 0.1845], ["N", 0.6667, 0.8333, 0.1845], ["N", 0.5, 0.0, 0.1845], ["N", 0.6667, 0.3333, 0.1845], ["N", 0.8333, 0.6667, 0.1845], ["N", 0.8333, 0.1667, 0.1845], ["Ga", 0.0, 0.5, 0.2273], ["Ga", 0.1667, 0.8333, 0.2273], ["Ga", 0.0, 0.0, 0.2273], ["Ga", 0.1667, 0.3333, 0.2273], ["Ga", 0.3333, 0.6667, 0.2273], ["Ga", 0.3333, 0.1667, 0.2273], ["Ga", 0.5, 0.5, 0.2273], ["Ga", 0.6667, 0.8333, 0.2273], ["Ga", 0.5, 0.0, 0.2273], ["Ga", 0.6667, 0.3333, 0.2273], ["Ga", 0.8333, 0.6667, 0.2273], ["Ga", 0.8333, 0.1667, 0.2273], ["N", 0.1667, 0.6667, 0.2413], ["N", 0.3333, 1.0, 0.2413], ["N", 0.1667, 0.1667, 0.2413], ["N", 0.3333, 0.5, 0.2413], ["N", 0.5, 0.8333, 0.2413], ["N", 0.5, 0.3333, 0.2413], ["N", 0.6667, 0.6667, 0.2413], ["N", 0.8333, 1.0, 0.2413], ["N", 0.6667, 0.1667, 0.2413], ["N", 0.8333, 0.5, 0.2413], ["N", 0.0, 0.8333, 0.2413], ["N", 1.0, 0.3333, 0.2413], ["H", 0.3333, 1.0, 0.2636], ["H", 0.1667, 0.1667, 0.2636], ["H", 0.3333, 0.5, 0.2636], ["H", 0.5, 0.8333, 0.2636], ["H", 0.6667, 0.6667, 0.2636], ["H", 0.6667, 0.1667, 0.2636], ["H", 0.8333, 0.5, 0.2636], ["H", 0.0, 0.8333, 0.2636], ["H", 1.0, 0.3333, 0.2636], ["O", 0.3158, 0.4785, 0.9127], ["O", 0.1405, 0.0339, 0.8318], ["O", 0.1235, 0.0136, 0.7628], ["Hf", 0.6978, 0.7754, 0.7907], ["Hf", 0.5886, 0.0955, 0.8367], ["Hf", 0.1429, 0.9771, 0.9393], ["O", 0.3708, 0.7368, 0.7481], ["O", 0.0592, 0.7533, 0.808], ["Hf", 0.2373, 0.0392, 0.874], ["O", 0.0173, 0.5222, 0.657], ["O", 0.2325, 0.6505, 0.8338], ["O", 0.0872, 0.5547, 0.7754], ["Hf", 0.4453, 0.6036, 0.7443], ["Hf", 0.7358, 0.7765, 0.8748], ["O", 0.6379, 0.3707, 0.7514], ["O", 0.2916, 0.4288, 0.7542], ["O", 0.5035, 0.998, 0.651], ["Hf", 0.1789, 0.7168, 0.7519], ["O", 0.5811, 0.2249, 0.8099], ["O", 0.0092, 0.3478, 0.9024], ["O", 0.2967, 0.9774, 0.9112], ["O", 0.5971, 0.4729, 0.8357], ["O", 0.5047, 0.3809, 0.9087], ["O", 0.4912, 0.4937, 0.958], ["Hf", 0.9339, 0.3191, 0.8634], ["O", 0.8022, 0.515, 0.7903], ["O", 0.1427, 0.8247, 0.8642], ["Hf", 0.3194, 0.315, 0.9341], ["Hf", 0.0161, 0.1822, 0.679], ["Hf", 0.2071, 0.251, 0.8263], ["O", 0.532, 0.5087, 0.6514], ["O", 0.9867, 0.0163, 0.6537], ["O", 0.7168, 0.3728, 0.6518], ["O", 0.0099, 0.8256, 0.9117], ["O", 0.177, 0.3423, 0.9587], ["O", 0.8238, 0.1336, 0.9588], ["Hf", 0.4243, 0.6685, 0.8358], ["Hf", 0.0256, 0.9151, 0.796], ["Hf", 0.0282, 0.6921, 0.6859], ["O", 0.3461, 0.1652, 0.733], ["O", 0.3576, 0.9904, 0.7034], ["O", 0.9774, 0.9796, 0.9602], ["Hf", 0.3396, 0.8437, 0.9333], ["O", 0.0319, 0.2285, 0.844], ["Hf", 0.8333, 0.8439, 0.68], ["O", 0.7068, 0.1916, 0.7061], ["O", 0.8577, 0.7613, 0.773], ["O", 0.5341, 0.3161, 0.6949], ["O", 0.6539, 0.3539, 0.9595], ["O", 0.8406, 0.5036, 0.7021], ["O", 0.3598, 0.2815, 0.7918], ["O", 0.8011, 0.6412, 0.9615], ["O", 0.7336, 0.1862, 0.8658], ["Nb", 0.2357, 0.0623, 0.6939], ["O", 0.7287, 0.6654, 0.709], ["O", 0.1795, 0.8428, 0.9617], ["O", 0.8588, 0.1597, 0.7569], ["Hf", 0.4898, 0.6595, 0.9268], ["O", 0.4741, 0.6884, 0.7929], ["O", 0.3809, 0.5542, 0.7035], ["O", 0.3329, 0.6728, 0.6533], ["O", 0.1724, 0.3467, 0.6542], ["O", 0.6501, 0.8619, 0.757], ["Nb", 0.9902, 0.6743, 0.8886], ["O", 0.0236, 0.3533, 0.699], ["Hf", 0.5763, 0.3871, 0.7958], ["Nb", 0.6896, 0.5025, 0.9355], ["Hf", 0.8457, 0.3435, 0.6797], ["Hf", 0.227, 0.2247, 0.755], ["O", 0.389, 0.0295, 0.8514], ["O", 0.3291, 0.2423, 0.8601], ["O", 0.9029, 0.3235, 0.813], ["O", 0.2968, 0.1581, 0.9619], ["O", 0.51, 0.6416, 0.8749], ["Hf", 0.7019, 0.02, 0.7253], ["Nb", 0.8905, 0.1588, 0.7951], ["O", 0.864, 0.1997, 0.6537], ["O", 0.6044, 0.5786, 0.7668], ["O", 0.0066, 0.4814, 0.9616], ["O", 0.6866, 0.0434, 0.8042], ["Hf", 0.3946, 0.8565, 0.6783], ["O", 0.8608, 0.6847, 0.6568], ["O", 0.863, 0.7111, 0.8641], ["O", 0.1901, 0.1387, 0.9094], ["O", 0.8279, 0.523, 0.9086], ["O", 0.2984, 0.8714, 0.7828], ["O", 0.4744, 0.9724, 0.9605], ["O", 0.5527, 0.8767, 0.7016], ["O", 0.185, 0.8184, 0.6563], ["Hf", 0.2164, 0.5152, 0.6817], ["O", 0.8749, 0.9682, 0.8019], ["O", 0.9629, 0.5171, 0.8557], ["O", 0.1923, 0.6737, 0.704], ["O", 0.0907, 0.2154, 0.7885], ["O", 0.6718, 0.6638, 0.9135], ["Hf", 0.1286, 0.4808, 0.9321], ["O", 0.5579, 0.0479, 0.751], ["Hf", 0.4724, 0.4395, 0.868], ["Hf", 0.7926, 0.589, 0.7459], ["Hf", 0.2543, 0.8358, 0.8285], ["O", 0.4713, 0.8108, 0.9096], ["O", 0.463, 0.8777, 0.8263], ["Hf", 0.6568, 0.4934, 0.6776], ["O", 0.8604, 0.0152, 0.7031], ["O", 0.3253, 0.6587, 0.9565], ["O", 0.0041, 0.7008, 0.7338], ["O", 0.8104, 0.9526, 0.8969], ["O", 0.6978, 0.8257, 0.6527], ["O", 0.3338, 0.4577, 0.8379], ["O", 0.6583, 0.7776, 0.8339], ["Hf", 0.9683, 0.5366, 0.8099], ["Hf", 0.8114, 0.9746, 0.9398], ["O", 0.158, 0.1806, 0.7081], ["Hf", 0.5404, 0.201, 0.7272], ["Hf", 0.4923, 0.8906, 0.7793], ["O", 0.2896, 0.13, 0.6566], ["O", 0.6465, 0.8144, 0.9588], ["O", 0.056, 0.894, 0.6947], ["O", 0.1396, 0.6567, 0.9108]]}, "definitions": "The barrier for holes is the channel's valence edge less the insulator's, and that for electrons is the insulator's conduction edge less the channel's. By our own rule, the glass's valence edge passes over one filled level for every 20 anions, which in oxides usually puts it 0.2 to 0.7 eV under the highest, and with nitrogen can put it further. Its conduction edge passes over up to as many empty levels that are spread over fewer than ten atoms.", "run_times": ["r²SCAN and HSE06 on the channel's crystal (4 atoms): 11 s on 16 vCPUs (Intel Xeon).", "melt, quench and vibrations of the glass with PET-MAD, 6 runs (110 atoms): 1,547 to 1,748 s each on 4 vCPUs (AMD EPYC).", "r²SCAN relaxation of the glass in the DFT code, 6 runs (110 atoms): 543 to 1,457 s each on 16 vCPUs (Intel Xeon).", "levels of the glass in the DFT code, once with HSE06 and twice with dielectric-dependent PBE0, 6 runs (110 atoms): 823 to 1,585 s each on 16 vCPUs (Intel Xeon).", "melt and quench of the insulator on the channel with PET-MAD, 10 runs (287 atoms): 1,143 to 1,571 s each on 16 vCPUs (AMD EPYC).", "r²SCAN relaxation of the stack in the DFT code, 10 runs (377 atoms): 505 to 2,061 s each on 16 vCPUs (Intel Xeon)."]}